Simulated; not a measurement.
{"formula": "GeAs4Se8", "space_group": "F-43m", "property": "Seebeck coefficient against doping and temperature", "of": {"carriers": "electrons"}, "method": {"name": "Boltzmann equation at a constant relaxation time, on r²SCAN's bands with spin–orbit coupling and without rVV10", "program": "The DFT code and BoltzTraP2 26.3.1", "known_error": "In our tests on 18 doped crystals with gaps under 1 eV in r²SCAN, it missed 76 measured coefficients by 24 μV/K in the median, and nine in ten by under 100."}, "notes": ["BoltzTraP2 interpolated the bands from 112 k-points that symmetry leaves distinct, and misses further points near the edges by about 1 meV.", "The undoped values hang on the gap, and the coefficient above all on the assumption that electrons and holes have the same relaxation time. At 300 K they hold only for a perfect crystal, since a real one's defects can outnumber so few carriers. At 300 K the coefficient can be tens of μV/K off, since the sums count no state over 18 kT from the Fermi level.", "Each mass is that of one parabolic band with as many electrons and the same conductivity or Seebeck coefficient. Those are of the electrons alone, and count the undoped crystal's own among them.", "While one sign of carrier conducts, the coefficient depends on how the relaxation time changes with energy, and not on its length. The second set of values has scattering in proportion to the density of states, which in doped crystals missed measurements by more, nearly always falling short, and sometimes had the wrong sign.", "The highest power factor is sought among the dopings of 10¹⁷ to 10²¹ per cm³ that give the coefficient the carriers' own sign, and leave the Fermi level within 0.5 eV of the gap.", "Doping only moves the Fermi level in the static crystal's bands, which is crude at 10²¹ per cm³. Phonon drag and polarons are left out, and whether the crystal can be so doped or so heated isn't calculated."], "caution": "Some of these results are doubtful; see the notes after them.", "structure": {"cell": {"a": 10.975}, "sites": [["Ge", "4a", 0, 0, 0], ["As", "16e", 0.3858, 0.3858, 0.3858], ["Se", "16e", 0.1243, 0.1243, 0.1243], ["Se", "16e", 0.6191, 0.6191, 0.6191]], "relaxed_in": "r²SCAN+rVV10", "starting_structure": "a calculated one from the Open Quantum Materials Database"}, "values": {"net_doping_per_cm3": [1e+18, 1e+19, 1e+20, 1e+21], "seebeck_coefficient_microvolt_per_K": {"300 K": [-410, -220, -80, -19], "600 K": [-433, -315, -146, -38], "900 K": [-194, -299, -193, -56]}, "seebeck_coefficient_with_scattering_by_density_of_states_microvolt_per_K": {"300 K": [-352, -166, -33, 19], "600 K": [-420, -247, -78, 15], "900 K": [-311, -276, -118, 2]}, "conductivity_over_relaxation_time_1e18_per_ohm_m_s": {"300 K": [0.13, 1.3, 12, 62], "600 K": [0.15, 1.2, 11, 57], "900 K": [0.76, 1.3, 9.2, 53]}, "undoped_seebeck_coefficient_microvolt_per_K": {"300 K": -454, "600 K": -233, "900 K": -166}, "undoped_seebeck_coefficient_with_scattering_by_density_of_states_microvolt_per_K": {"300 K": -862, "600 K": -455, "900 K": -312}, "undoped_conductivity_over_relaxation_time_1e18_per_ohm_m_s": {"300 K": 0.00013, "600 K": 0.072, "900 K": 0.72}, "undoped_carriers_of_each_sign_per_cm3": {"300 K": 740000000000000.0, "600 K": 4.5e+17, "900 K": 5.3e+18}, "fermi_level_above_the_conduction_band_bottom_eV": {"300 K": [-0.06, 0.01, 0.13, 0.41], "600 K": [-0.17, -0.05, 0.1, 0.4], "900 K": [-0.19, -0.13, 0.06, 0.38]}, "conductivity_mass_in_electron_masses": {"300 K": [0.21, 0.21, 0.24, 0.46], "600 K": [0.24, 0.24, 0.27, 0.49], "900 K": [0.28, 0.28, 0.31, 0.53]}, "seebeck_mass_in_electron_masses": {"300 K": [0.52, 0.53, 0.6, 0.64], "600 K": [0.58, 0.58, 0.63, 0.64], "900 K": [0.62, 0.63, 0.65, 0.63]}, "highest_power_factor_over_relaxation_time_1e10_W_per_m_K2_s": {"300 K": 7.7, "600 K": 22, "900 K": 36}, "doping_at_that_power_factor_per_cm3": {"300 K": 4e+19, "600 K": 1e+20, "900 K": 2e+20}, "seebeck_coefficient_at_that_power_factor_microvolt_per_K": {"300 K": -124, "600 K": -130, "900 K": -152}, "gap_of_these_bands_eV": 0.54}, "ground_state": {"method": "r²SCAN+rVV10", "program": "dft", "energy_above_hull_meV_per_atom": 47, "magnetic_order": "none"}, "notes_on_the_results": {"notes": ["The undoped crystal's own electrons and holes change the coefficient by 10 μV/K or more up to 10¹⁸ per cm³ at 600 K and up to 10¹⁹ at 900 K, and the second set's often at heavier doping and lower temperature too. Those values hang on the gap, and on giving electrons and holes the same relaxation time. r²SCAN usually makes a gap too narrow. HSE06 gives these bands a gap of 0.85 eV.", "The bands have a gap of 0.54 eV, against a gap of 0.57 eV without spin–orbit coupling.", "Within 0.3 eV of their bottom, the conduction bands have minima at L (4 valleys) and at Γ (one valley, 0.13 eV higher). Valleys with a barrier of under 15 meV between them count as one.", "The remaining notes are on the crystal's structure and ground state.", "At its size, the gap in r²SCAN+rVV10 is typically 20 to 40% too narrow, by our tests, and can be under half the real one."]}, "run_times": {"this_property": ["r²SCAN single point, 2 runs (13 atoms): 10 s (3×3×3 k-mesh) and 18 s (5×5×5 k-mesh) on 4 vCPUs (Intel Xeon).", "r²SCAN single point with band energies, 2 runs (13 atoms, 4×4×4 k-mesh): 14 s (bands at 34 k-points) and 15 s (bands at 21 k-points) on 4 vCPUs.", "r²SCAN+SOC single point with band energies, 3 runs (13 atoms, 4×4×4 k-mesh): from 55 s (bands at 8 k-points) to 2.5 min (bands at 71 k-points) on 4 vCPUs, summing to 4.5 min.", "r²SCAN+SOC single point with band energies (13 atoms, 4×4×4 k-mesh, bands at 59 k-points): 72 s on 16 vCPUs (AMD EPYC).", "BoltzTraP2, band interpolation and Boltzmann transport (13 atoms, 14 bands, 112 irreducible k-points): 7 s on 4 vCPUs (AMD EPYC).", "BoltzTraP2, band interpolation and search for valleys (13 atoms, 14 bands, 112 irreducible k-points): 6 s on 4 vCPUs (AMD EPYC).", "Together these used 42 vCPU-minutes."]}}